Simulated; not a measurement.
{"material": "amorphous Y₀.₇Hf₀.₃O₁.₂N₀.₃ on GaN", "family": "amorphous insulators on GaN and silicon carbide", "design": {"channel": "GaN", "host": "Y", "guest": "Hf", "share": 0.3, "nitrogen": 0.2}, "what": "one periodic stack of partly crystallised Y₀.₇Hf₀.₃O₁.₂N₀.₃ and GaN(0001), with two interfaces", "formula": "Ga120Hf13Y30H18N134O59", "method": "Quenched from the melt with the learned potential PET-MAD, and partly relaxed in r²SCAN with the channel's inner planes held. The barriers use this stack's line-up, HSE06 edges for the channel, and dielectric-dependent PBE0 edges for the vibrating glass. The channel is two mirrored halves, whose backs are capped with hydrogen and face each other across a gap.", "check_against_measurements": {"summary": "Barriers for holes were compared with 18 photoemission values from three groups, mostly of simple oxides on GaN. A change of insulator within one group's values was 0.63 eV off, against 1.03 eV for predicting no change, but among the metal oxides alone it was hardly better than predicting no change. Barriers for electrons failed the same check (1.6 eV off, no better than no change), and oxynitrides, the interface's own dipole and the other properties are unchecked.", "properties": {"barrier for holes": {"bar": "missed, with an error in a change of 0.63 eV, where 0.5 was allowed and predicting no change gives 1.03", "least_change_taken_as_resolved": "0.65 eV"}}, "failed": {"barrier for electrons": "an error in a change of 1.63 eV, against a bar of 0.50 and 1.60 for predicting no change"}}, "known_limit": "Against 12 measured cases on GaN and SiC, ten of this method's conduction edges were within about 0.8 eV, as often high as low. MgO's was about 3 eV too low, and that of an oxide of Al and Ti 1.5 eV too high. So a change in the barrier for electrons between insulators was no better than predicting none.", "caveats": ["By our own rule, a cell is partly crystallised if its cations' strongest Bragg peak is over half a perfect crystal's. Glassy ones have 0.15 to 0.4 of it, and some lie between.", "The hybrid's gaps of these glasses can miss those of real films by about 2 eV either way. Silica's is 9.9 eV against a measured 8.9 (Afanas'ev and Stesmans, 2000), and MgO's barriers on GaN are 2.3 eV for holes and 0.1 for electrons, against a measured 1.2 and 2.8 (Supardan and colleagues, 2019)."], "quench_ps": 13.8, "partly_crystallised": true, "strongest_bragg_peak_of_the_cations": 0.521, "barriers_ev": {"electrons": 1.216, "holes": 0.065}, "r2scan_gap_at_one_k_point_ev": 1.765, "largest_force_left_ev_angstrom": 0.112, "structure_from_learned_potential": {"lattice_angstrom": [[9.567, 5.524, 0.0], [-9.567, 5.524, 0.0], [0.0, 0.0, 48.038]], "sites_fractional": [["Ga", 0.005, 0.5107, 0.5834], ["Ga", 0.1682, 0.8447, 0.584], ["Ga", 0.9939, 0.0017, 0.5862], ["Ga", 0.1666, 0.3329, 0.5748], ["Ga", 0.3329, 0.6704, 0.5852], ["Ga", 0.343, 0.1685, 0.5853], ["Ga", 0.4955, 0.4981, 0.5846], ["Ga", 0.6673, 0.8347, 0.5819], ["Ga", 0.5006, 0.9961, 0.5874], ["Ga", 0.6716, 0.3373, 0.5855], ["Ga", 0.8316, 0.6692, 0.5853], ["Ga", 0.8364, 0.1735, 0.5828], ["N", 0.1691, 0.6759, 0.5707], ["N", 0.3397, 0.0037, 0.5708], ["N", 0.1707, 0.1655, 0.5718], ["N", 0.3328, 0.5021, 0.5698], ["N", 0.4996, 0.8342, 0.5705], ["N", 0.5043, 0.3364, 0.5716], ["N", 0.6633, 0.663, 0.5707], ["N", 0.8348, 0.0065, 0.5699], ["N", 0.6653, 0.1674, 0.5717], ["N", 0.8338, 0.5031, 0.5711], ["N", 0.9956, 0.8373, 0.5711], ["N", 0.0031, 0.3412, 0.5696], ["Ga", 0.1675, 0.6684, 0.5303], ["Ga", 0.3349, 0.0, 0.5305], ["Ga", 0.1672, 0.1631, 0.5297], ["Ga", 0.3361, 0.5031, 0.5289], ["Ga", 0.4998, 0.8343, 0.5303], ["Ga", 0.501, 0.3337, 0.5306], ["Ga", 0.6668, 0.6659, 0.5302], ["Ga", 0.8339, 0.0007, 0.5298], ["Ga", 0.6649, 0.166, 0.5308], ["Ga", 0.8325, 0.5004, 0.5304], ["Ga", 0.9989, 0.8333, 0.5305], ["Ga", 0.9981, 0.3343, 0.5286], ["N", 0.0, 0.5, 0.5167], ["N", 0.1667, 0.8333, 0.5167], ["N", 0.0, 0.0, 0.5167], ["N", 0.1667, 0.3333, 0.5167], ["N", 0.3333, 0.6667, 0.5167], ["N", 0.3333, 0.1667, 0.5167], ["N", 0.5, 0.5, 0.5167], ["N", 0.6667, 0.8333, 0.5167], ["N", 0.5, 0.0, 0.5167], ["N", 0.6667, 0.3333, 0.5167], ["N", 0.8333, 0.6667, 0.5167], ["N", 0.8333, 0.1667, 0.5167], ["Ga", 0.0, 0.5, 0.4759], ["Ga", 0.1667, 0.8333, 0.4759], ["Ga", 0.0, 0.0, 0.4759], ["Ga", 0.1667, 0.3333, 0.4759], ["Ga", 0.3333, 0.6667, 0.4759], ["Ga", 0.3333, 0.1667, 0.4759], ["Ga", 0.5, 0.5, 0.4759], ["Ga", 0.6667, 0.8333, 0.4759], ["Ga", 0.5, 0.0, 0.4759], ["Ga", 0.6667, 0.3333, 0.4759], ["Ga", 0.8333, 0.6667, 0.4759], ["Ga", 0.8333, 0.1667, 0.4759], ["N", 0.1667, 0.6667, 0.4626], ["N", 0.3333, 1.0, 0.4626], ["N", 0.1667, 0.1667, 0.4626], ["N", 0.3333, 0.5, 0.4626], ["N", 0.5, 0.8333, 0.4626], ["N", 0.5, 0.3333, 0.4626], ["N", 0.6667, 0.6667, 0.4626], ["N", 0.8333, 1.0, 0.4626], ["N", 0.6667, 0.1667, 0.4626], ["N", 0.8333, 0.5, 0.4626], ["N", 0.0, 0.8333, 0.4626], ["N", 1.0, 0.3333, 0.4626], ["Ga", 0.1667, 0.6667, 0.4219], ["Ga", 0.3333, 1.0, 0.4219], ["Ga", 0.1667, 0.1667, 0.4219], ["Ga", 0.3333, 0.5, 0.4219], ["Ga", 0.5, 0.8333, 0.4219], ["Ga", 0.5, 0.3333, 0.4219], ["Ga", 0.6667, 0.6667, 0.4219], ["Ga", 0.8333, 1.0, 0.4219], ["Ga", 0.6667, 0.1667, 0.4219], ["Ga", 0.8333, 0.5, 0.4219], ["Ga", 0.0, 0.8333, 0.4219], ["Ga", 1.0, 0.3333, 0.4219], ["N", 0.0, 0.5, 0.4086], ["N", 0.1667, 0.8333, 0.4086], ["N", 0.0, 0.0, 0.4086], ["N", 0.1667, 0.3333, 0.4086], ["N", 0.3333, 0.6667, 0.4086], ["N", 0.3333, 0.1667, 0.4086], ["N", 0.5, 0.5, 0.4086], ["N", 0.6667, 0.8333, 0.4086], ["N", 0.5, 0.0, 0.4086], ["N", 0.6667, 0.3333, 0.4086], ["N", 0.8333, 0.6667, 0.4086], ["N", 0.8333, 0.1667, 0.4086], ["Ga", 0.0, 0.5, 0.3678], ["Ga", 0.1667, 0.8333, 0.3678], ["Ga", 0.0, 0.0, 0.3678], ["Ga", 0.1667, 0.3333, 0.3678], ["Ga", 0.3333, 0.6667, 0.3678], ["Ga", 0.3333, 0.1667, 0.3678], ["Ga", 0.5, 0.5, 0.3678], ["Ga", 0.6667, 0.8333, 0.3678], ["Ga", 0.5, 0.0, 0.3678], ["Ga", 0.6667, 0.3333, 0.3678], ["Ga", 0.8333, 0.6667, 0.3678], ["Ga", 0.8333, 0.1667, 0.3678], ["N", 0.1667, 0.6667, 0.3545], ["N", 0.3333, 1.0, 0.3545], ["N", 0.1667, 0.1667, 0.3545], ["N", 0.3333, 0.5, 0.3545], ["N", 0.5, 0.8333, 0.3545], ["N", 0.5, 0.3333, 0.3545], ["N", 0.6667, 0.6667, 0.3545], ["N", 0.8333, 1.0, 0.3545], ["N", 0.6667, 0.1667, 0.3545], ["N", 0.8333, 0.5, 0.3545], ["N", 0.0, 0.8333, 0.3545], ["N", 1.0, 0.3333, 0.3545], ["H", 0.3333, 1.0, 0.3333], ["H", 0.1667, 0.1667, 0.3333], ["H", 0.3333, 0.5, 0.3333], ["H", 0.5, 0.8333, 0.3333], ["H", 0.6667, 0.6667, 0.3333], ["H", 0.6667, 0.1667, 0.3333], ["H", 0.8333, 0.5, 0.3333], ["H", 0.0, 0.8333, 0.3333], ["H", 1.0, 0.3333, 0.3333], ["Ga", 0.0002, 0.5016, 0.9986], ["Ga", 0.1658, 0.8399, 1.0], ["Ga", 0.994, 0.9965, 0.0008], ["Ga", 0.1625, 0.3286, 0.0012], ["Ga", 0.3301, 0.6726, 0.9993], ["Ga", 0.3317, 0.1637, 0.0067], ["Ga", 0.4937, 0.497, 0.0001], ["Ga", 0.6703, 0.8371, 0.0061], ["Ga", 0.5047, 0.0064, 0.9962], ["Ga", 0.6674, 0.3363, 0.9945], ["Ga", 0.8354, 0.666, 0.0001], ["Ga", 0.8355, 0.1705, 0.9991], ["N", 0.1652, 0.671, 0.0131], ["N", 0.3405, 0.0017, 0.014], ["N", 0.1644, 0.1629, 0.0145], ["N", 0.3301, 0.5032, 0.0128], ["N", 0.5009, 0.8377, 0.012], ["N", 0.5009, 0.3337, 0.0127], ["N", 0.6642, 0.6649, 0.0123], ["N", 0.831, 0.0051, 0.0153], ["N", 0.6669, 0.1714, 0.0112], ["N", 0.8295, 0.4965, 0.0126], ["N", 0.997, 0.832, 0.015], ["N", 0.9997, 0.335, 0.0136], ["Ga", 0.1655, 0.6666, 0.0536], ["Ga", 0.3344, 0.9984, 0.0547], ["Ga", 0.1652, 0.1661, 0.0552], ["Ga", 0.3326, 0.5008, 0.0537], ["Ga", 0.4986, 0.8343, 0.054], ["Ga", 0.5028, 0.3345, 0.0541], ["Ga", 0.6672, 0.6655, 0.0544], ["Ga", 0.8344, 0.0024, 0.0553], ["Ga", 0.6665, 0.1678, 0.0524], ["Ga", 0.8328, 0.4986, 0.0531], ["Ga", 0.9998, 0.8328, 0.0545], ["Ga", 0.9993, 0.3339, 0.0539], ["N", 0.0, 0.5, 0.0674], ["N", 0.1667, 0.8333, 0.0674], ["N", 0.0, 0.0, 0.0674], ["N", 0.1667, 0.3333, 0.0674], ["N", 0.3333, 0.6667, 0.0674], ["N", 0.3333, 0.1667, 0.0674], ["N", 0.5, 0.5, 0.0674], ["N", 0.6667, 0.8333, 0.0674], ["N", 0.5, 0.0, 0.0674], ["N", 0.6667, 0.3333, 0.0674], ["N", 0.8333, 0.6667, 0.0674], ["N", 0.8333, 0.1667, 0.0674], ["Ga", 0.0, 0.5, 0.1081], ["Ga", 0.1667, 0.8333, 0.1081], ["Ga", 0.0, 0.0, 0.1081], ["Ga", 0.1667, 0.3333, 0.1081], ["Ga", 0.3333, 0.6667, 0.1081], ["Ga", 0.3333, 0.1667, 0.1081], ["Ga", 0.5, 0.5, 0.1081], ["Ga", 0.6667, 0.8333, 0.1081], ["Ga", 0.5, 0.0, 0.1081], ["Ga", 0.6667, 0.3333, 0.1081], ["Ga", 0.8333, 0.6667, 0.1081], ["Ga", 0.8333, 0.1667, 0.1081], ["N", 0.1667, 0.6667, 0.1215], ["N", 0.3333, 1.0, 0.1215], ["N", 0.1667, 0.1667, 0.1215], ["N", 0.3333, 0.5, 0.1215], ["N", 0.5, 0.8333, 0.1215], ["N", 0.5, 0.3333, 0.1215], ["N", 0.6667, 0.6667, 0.1215], ["N", 0.8333, 1.0, 0.1215], ["N", 0.6667, 0.1667, 0.1215], ["N", 0.8333, 0.5, 0.1215], ["N", 0.0, 0.8333, 0.1215], ["N", 1.0, 0.3333, 0.1215], ["Ga", 0.1667, 0.6667, 0.1622], ["Ga", 0.3333, 1.0, 0.1622], ["Ga", 0.1667, 0.1667, 0.1622], ["Ga", 0.3333, 0.5, 0.1622], ["Ga", 0.5, 0.8333, 0.1622], ["Ga", 0.5, 0.3333, 0.1622], ["Ga", 0.6667, 0.6667, 0.1622], ["Ga", 0.8333, 1.0, 0.1622], ["Ga", 0.6667, 0.1667, 0.1622], ["Ga", 0.8333, 0.5, 0.1622], ["Ga", 0.0, 0.8333, 0.1622], ["Ga", 1.0, 0.3333, 0.1622], ["N", 0.0, 0.5, 0.1755], ["N", 0.1667, 0.8333, 0.1755], ["N", 0.0, 0.0, 0.1755], ["N", 0.1667, 0.3333, 0.1755], ["N", 0.3333, 0.6667, 0.1755], ["N", 0.3333, 0.1667, 0.1755], ["N", 0.5, 0.5, 0.1755], ["N", 0.6667, 0.8333, 0.1755], ["N", 0.5, 0.0, 0.1755], ["N", 0.6667, 0.3333, 0.1755], ["N", 0.8333, 0.6667, 0.1755], ["N", 0.8333, 0.1667, 0.1755], ["Ga", 0.0, 0.5, 0.2163], ["Ga", 0.1667, 0.8333, 0.2163], ["Ga", 0.0, 0.0, 0.2163], ["Ga", 0.1667, 0.3333, 0.2163], ["Ga", 0.3333, 0.6667, 0.2163], ["Ga", 0.3333, 0.1667, 0.2163], ["Ga", 0.5, 0.5, 0.2163], ["Ga", 0.6667, 0.8333, 0.2163], ["Ga", 0.5, 0.0, 0.2163], ["Ga", 0.6667, 0.3333, 0.2163], ["Ga", 0.8333, 0.6667, 0.2163], ["Ga", 0.8333, 0.1667, 0.2163], ["N", 0.1667, 0.6667, 0.2296], ["N", 0.3333, 1.0, 0.2296], ["N", 0.1667, 0.1667, 0.2296], ["N", 0.3333, 0.5, 0.2296], ["N", 0.5, 0.8333, 0.2296], ["N", 0.5, 0.3333, 0.2296], ["N", 0.6667, 0.6667, 0.2296], ["N", 0.8333, 1.0, 0.2296], ["N", 0.6667, 0.1667, 0.2296], ["N", 0.8333, 0.5, 0.2296], ["N", 0.0, 0.8333, 0.2296], ["N", 1.0, 0.3333, 0.2296], ["H", 0.3333, 1.0, 0.2508], ["H", 0.1667, 0.1667, 0.2508], ["H", 0.3333, 0.5, 0.2508], ["H", 0.5, 0.8333, 0.2508], ["H", 0.6667, 0.6667, 0.2508], ["H", 0.6667, 0.1667, 0.2508], ["H", 0.8333, 0.5, 0.2508], ["H", 0.0, 0.8333, 0.2508], ["H", 1.0, 0.3333, 0.2508], ["O", 0.4533, 0.5329, 0.9104], ["Y", 0.6555, 0.1019, 0.821], ["Y", 0.0204, 0.7148, 0.6463], ["Y", 0.3122, 0.8572, 0.9369], ["Y", 0.4171, 0.3255, 0.7023], ["O", 0.8331, 0.7731, 0.8638], ["O", 0.0162, 0.6991, 0.9163], ["O", 0.5836, 0.4194, 0.7372], ["O", 0.3259, 0.5899, 0.6813], ["O", 0.0736, 0.6966, 0.7218], ["O", 0.1025, 0.5144, 0.7798], ["O", 0.4871, 0.1479, 0.8328], ["O", 0.5991, 0.5535, 0.6879], ["O", 0.6603, 0.938, 0.8453], ["O", 0.5096, 0.0104, 0.9571], ["Y", 0.9168, 0.8348, 0.8183], ["O", 0.0565, 0.8856, 0.6782], ["N", 0.4403, 0.6726, 0.7525], ["Y", 0.3456, 0.1084, 0.8692], ["O", 0.1353, 0.3661, 0.9074], ["Y", 0.7773, 0.5314, 0.7117], ["O", 0.9958, 0.5213, 0.6216], ["O", 0.3571, 0.1883, 0.7831], ["Y", 0.0012, 0.1448, 0.9357], ["Y", 0.9444, 0.9172, 0.714], ["O", 0.3681, 0.1708, 0.624], ["O", 0.7162, 0.1815, 0.6678], ["N", 0.1073, 0.2677, 0.7887], ["N", 0.2413, 0.2686, 0.673], ["Hf", 0.8056, 0.9623, 0.8729], ["Hf", 0.4055, 0.8007, 0.6508], ["O", 0.5956, 0.0779, 0.7591], ["O", 0.9016, 0.0419, 0.6841], ["Hf", 0.447, 0.8685, 0.7575], ["O", 0.3995, 0.5121, 0.7955], ["N", 0.6631, 0.3457, 0.9542], ["Y", 0.0724, 0.2441, 0.6998], ["N", 0.5033, 0.5551, 0.8518], ["Hf", 0.5358, 0.4022, 0.9311], ["O", 0.976, 0.1144, 0.7409], ["Y", 0.6183, 0.1168, 0.7088], ["O", 0.9688, 0.6633, 0.8079], ["Hf", 0.999, 0.849, 0.9448], ["N", 0.9469, 0.9744, 0.9642], ["O", 0.8237, 0.6652, 0.6243], ["Y", 0.6289, 0.6103, 0.7665], ["Y", 0.9751, 0.4716, 0.8154], ["O", 0.6831, 0.3291, 0.6253], ["Y", 0.3095, 0.411, 0.8766], ["O", 0.4074, 0.272, 0.9015], ["Y", 0.2883, 0.4949, 0.942], ["Y", 0.4476, 0.3725, 0.8172], ["O", 0.226, 0.7681, 0.6704], ["Y", 0.0545, 0.8295, 0.8809], ["O", 0.4653, 0.4857, 0.623], ["O", 0.8501, 0.6638, 0.9618], ["O", 0.254, 0.2423, 0.846], ["O", 0.2692, 0.8693, 0.7629], ["Hf", 0.8691, 0.5142, 0.9344], ["O", 0.3272, 0.6867, 0.9606], ["O", 0.8825, 0.2452, 0.8416], ["O", 0.0816, 0.9517, 0.7855], ["Y", 0.1166, 0.565, 0.6959], ["Hf", 0.5226, 0.1616, 0.6454], ["O", 0.7038, 0.5434, 0.9111], ["Hf", 0.0727, 0.2316, 0.8293], ["O", 0.1735, 0.9366, 0.8426], ["N", 0.4994, 0.9857, 0.6276], ["O", 0.7794, 0.331, 0.7319], ["O", 0.8646, 0.2105, 0.6205], ["Y", 0.1632, 0.0641, 0.6479], ["N", 0.8511, 0.1224, 0.8995], ["Y", 0.265, 0.4476, 0.6455], ["O", 0.9975, 0.4978, 0.9607], ["Y", 0.6393, 0.6505, 0.644], ["O", 0.043, 0.374, 0.6674], ["O", 0.133, 0.4179, 0.8506], ["N", 0.4572, 0.8892, 0.7146], ["O", 0.6909, 0.8355, 0.6191], ["Y", 0.2986, 0.986, 0.8039], ["Hf", 0.6374, 0.6417, 0.8844], ["Y", 0.2553, 0.9128, 0.7061], ["O", 0.2867, 0.9338, 0.8962], ["O", 0.7997, 0.2991, 0.793], ["Hf", 0.2598, 0.4797, 0.7639], ["O", 0.9912, 0.0402, 0.6234], ["Hf", 0.1627, 0.1429, 0.7629], ["O", 0.1561, 0.8838, 0.6206], ["Y", 0.9281, 0.2837, 0.7578], ["O", 0.6363, 0.4562, 0.7944], ["N", 0.8304, 0.715, 0.7402], ["Y", 0.5246, 0.7306, 0.821], ["Y", 0.7861, 0.0177, 0.6458], ["O", 0.8412, 0.1703, 0.9609], ["O", 0.9021, 0.5189, 0.6754], ["O", 0.6572, 0.8168, 0.8966], ["Y", 0.0336, 0.7396, 0.7631], ["O", 0.4614, 0.4673, 0.9623], ["N", 0.3244, 0.6522, 0.6234], ["Y", 0.6179, 0.2925, 0.7671], ["O", 0.1026, 0.4202, 0.7296], ["O", 0.1605, 0.3059, 0.9636], ["Hf", 0.9566, 0.3159, 0.8833], ["O", 0.466, 0.8945, 0.8034], ["Y", 0.5052, 0.7062, 0.7061], ["Hf", 0.8708, 0.3597, 0.6466], ["O", 0.161, 0.0258, 0.7292], ["N", 0.8417, 0.3745, 0.9038], ["O", 0.5918, 0.8175, 0.6675], ["N", 0.4497, 0.1437, 0.6872], ["O", 0.2791, 0.3288, 0.7393], ["N", 0.179, 0.8936, 0.963], ["Y", 0.7025, 0.1715, 0.932], ["O", 0.0192, 0.9634, 0.9082], ["O", 0.955, 0.0318, 0.8405], ["O", 0.7093, 0.766, 0.8007]]}, "structure_after_r2scan": {"lattice_angstrom": [[9.567, 5.524, 0.0], [-9.567, 5.524, 0.0], [0.0, 0.0, 48.038]], "sites_fractional": [["Ga", 0.0043, 0.5077, 0.5834], ["Ga", 0.1678, 0.8412, 0.5841], ["Ga", 0.9947, 0.0, 0.5863], ["Ga", 0.1661, 0.3311, 0.5749], ["Ga", 0.3334, 0.6671, 0.5856], ["Ga", 0.3438, 0.1661, 0.5851], ["Ga", 0.4953, 0.4951, 0.5843], ["Ga", 0.6679, 0.8321, 0.582], ["Ga", 0.4995, 0.9924, 0.5874], ["Ga", 0.6714, 0.3346, 0.5856], ["Ga", 0.8319, 0.6668, 0.5853], ["Ga", 0.8353, 0.1703, 0.5827], ["N", 0.1694, 0.6732, 0.5709], ["N", 0.3389, 0.0006, 0.5708], ["N", 0.1713, 0.1642, 0.5718], ["N", 0.333, 0.4996, 0.5696], ["N", 0.4999, 0.8315, 0.5706], ["N", 0.5046, 0.3338, 0.5713], ["N", 0.6635, 0.6607, 0.5706], ["N", 0.8353, 0.0043, 0.5699], ["N", 0.6644, 0.1648, 0.5716], ["N", 0.8336, 0.5007, 0.571], ["N", 0.9958, 0.8354, 0.5711], ["N", 0.0021, 0.3386, 0.5695], ["Ga", 0.1676, 0.6683, 0.5305], ["Ga", 0.3348, 0.9996, 0.5306], ["Ga", 0.1673, 0.1629, 0.5298], ["Ga", 0.3361, 0.503, 0.5291], ["Ga", 0.4998, 0.8341, 0.5305], ["Ga", 0.5012, 0.3334, 0.5306], ["Ga", 0.6669, 0.6656, 0.5303], ["Ga", 0.8339, 0.0004, 0.5299], ["Ga", 0.6646, 0.1657, 0.5309], ["Ga", 0.8324, 0.5002, 0.5305], ["Ga", 0.9989, 0.8331, 0.5307], ["Ga", 0.998, 0.3343, 0.5287], ["N", 0.0, 0.5, 0.5167], ["N", 0.1667, 0.8333, 0.5167], ["N", 0.0, 0.0, 0.5167], ["N", 0.1667, 0.3333, 0.5167], ["N", 0.3333, 0.6667, 0.5167], ["N", 0.3333, 0.1667, 0.5167], ["N", 0.5, 0.5, 0.5167], ["N", 0.6667, 0.8333, 0.5167], ["N", 0.5, 0.0, 0.5167], ["N", 0.6667, 0.3333, 0.5167], ["N", 0.8333, 0.6667, 0.5167], ["N", 0.8333, 0.1667, 0.5167], ["Ga", 0.0, 0.5, 0.4759], ["Ga", 0.1667, 0.8333, 0.4759], ["Ga", 0.0, 0.0, 0.4759], ["Ga", 0.1667, 0.3333, 0.4759], ["Ga", 0.3333, 0.6667, 0.4759], ["Ga", 0.3333, 0.1667, 0.4759], ["Ga", 0.5, 0.5, 0.4759], ["Ga", 0.6667, 0.8333, 0.4759], ["Ga", 0.5, 0.0, 0.4759], ["Ga", 0.6667, 0.3333, 0.4759], ["Ga", 0.8333, 0.6667, 0.4759], ["Ga", 0.8333, 0.1667, 0.4759], ["N", 0.1667, 0.6667, 0.4626], ["N", 0.3333, 1.0, 0.4626], ["N", 0.1667, 0.1667, 0.4626], ["N", 0.3333, 0.5, 0.4626], ["N", 0.5, 0.8333, 0.4626], ["N", 0.5, 0.3333, 0.4626], ["N", 0.6667, 0.6667, 0.4626], ["N", 0.8333, 1.0, 0.4626], ["N", 0.6667, 0.1667, 0.4626], ["N", 0.8333, 0.5, 0.4626], ["N", 0.0, 0.8333, 0.4626], ["N", 1.0, 0.3333, 0.4626], ["Ga", 0.1667, 0.6667, 0.4219], ["Ga", 0.3333, 1.0, 0.4219], ["Ga", 0.1667, 0.1667, 0.4219], ["Ga", 0.3333, 0.5, 0.4219], ["Ga", 0.5, 0.8333, 0.4219], ["Ga", 0.5, 0.3333, 0.4219], ["Ga", 0.6667, 0.6667, 0.4219], ["Ga", 0.8333, 1.0, 0.4219], ["Ga", 0.6667, 0.1667, 0.4219], ["Ga", 0.8333, 0.5, 0.4219], ["Ga", 0.0, 0.8333, 0.4219], ["Ga", 1.0, 0.3333, 0.4219], ["N", 0.0, 0.5, 0.4086], ["N", 0.1667, 0.8333, 0.4086], ["N", 0.0, 0.0, 0.4086], ["N", 0.1667, 0.3333, 0.4086], ["N", 0.3333, 0.6667, 0.4086], ["N", 0.3333, 0.1667, 0.4086], ["N", 0.5, 0.5, 0.4086], ["N", 0.6667, 0.8333, 0.4086], ["N", 0.5, 0.0, 0.4086], ["N", 0.6667, 0.3333, 0.4086], ["N", 0.8333, 0.6667, 0.4086], ["N", 0.8333, 0.1667, 0.4086], ["Ga", 0.0, 0.5, 0.3678], ["Ga", 0.1667, 0.8333, 0.3678], ["Ga", 0.0, 0.0, 0.3678], ["Ga", 0.1667, 0.3333, 0.3678], ["Ga", 0.3333, 0.6667, 0.3678], ["Ga", 0.3333, 0.1667, 0.3678], ["Ga", 0.5, 0.5, 0.3678], ["Ga", 0.6667, 0.8333, 0.3678], ["Ga", 0.5, 0.0, 0.3678], ["Ga", 0.6667, 0.3333, 0.3678], ["Ga", 0.8333, 0.6667, 0.3678], ["Ga", 0.8333, 0.1667, 0.3678], ["N", 0.1667, 0.6667, 0.3545], ["N", 0.3333, 1.0, 0.3545], ["N", 0.1667, 0.1667, 0.3545], ["N", 0.3333, 0.5, 0.3545], ["N", 0.5, 0.8333, 0.3545], ["N", 0.5, 0.3333, 0.3545], ["N", 0.6667, 0.6667, 0.3545], ["N", 0.8333, 1.0, 0.3545], ["N", 0.6667, 0.1667, 0.3545], ["N", 0.8333, 0.5, 0.3545], ["N", 0.0, 0.8333, 0.3545], ["N", 1.0, 0.3333, 0.3545], ["H", 0.3333, 1.0, 0.3333], ["H", 0.1667, 0.1667, 0.3333], ["H", 0.3333, 0.5, 0.3333], ["H", 0.5, 0.8333, 0.3333], ["H", 0.6667, 0.6667, 0.3333], ["H", 0.6667, 0.1667, 0.3333], ["H", 0.8333, 0.5, 0.3333], ["H", 0.0, 0.8333, 0.3333], ["H", 1.0, 0.3333, 0.3333], ["Ga", 0.0011, 0.5, 0.999], ["Ga", 0.1648, 0.8392, 0.9998], ["Ga", 0.9927, 0.9941, 0.0005], ["Ga", 0.163, 0.3272, 0.0014], ["Ga", 0.3307, 0.6707, 0.9992], ["Ga", 0.331, 0.1613, 0.0059], ["Ga", 0.4944, 0.4945, 0.0001], ["Ga", 0.6725, 0.8367, 0.0048], ["Ga", 0.5052, 0.0044, 0.9966], ["Ga", 0.6682, 0.3339, 0.9946], ["Ga", 0.8352, 0.6635, 0.0001], ["Ga", 0.8353, 0.1691, 0.9995], ["N", 0.1661, 0.6705, 0.013], ["N", 0.3403, 0.9997, 0.014], ["N", 0.164, 0.1605, 0.0144], ["N", 0.3309, 0.5016, 0.0128], ["N", 0.5022, 0.8357, 0.0119], ["N", 0.5008, 0.3309, 0.0127], ["N", 0.6647, 0.6638, 0.0122], ["N", 0.8314, 0.0042, 0.0154], ["N", 0.6671, 0.1694, 0.0116], ["N", 0.8304, 0.4951, 0.0128], ["N", 0.996, 0.8301, 0.015], ["N", 0.0005, 0.3336, 0.0138], ["Ga", 0.1657, 0.6667, 0.0534], ["Ga", 0.3345, 0.9983, 0.0545], ["Ga", 0.1652, 0.1657, 0.0549], ["Ga", 0.3327, 0.5007, 0.0536], ["Ga", 0.4991, 0.8342, 0.0537], ["Ga", 0.5025, 0.3339, 0.0539], ["Ga", 0.6672, 0.6657, 0.0541], ["Ga", 0.8341, 0.0021, 0.0552], ["Ga", 0.6665, 0.1676, 0.0525], ["Ga", 0.8328, 0.4984, 0.0531], ["Ga", 0.9996, 0.8326, 0.0544], ["Ga", 0.9994, 0.3337, 0.0539], ["N", 0.0, 0.5, 0.0674], ["N", 0.1667, 0.8333, 0.0674], ["N", 0.0, 0.0, 0.0674], ["N", 0.1667, 0.3333, 0.0674], ["N", 0.3333, 0.6667, 0.0674], ["N", 0.3333, 0.1667, 0.0674], ["N", 0.5, 0.5, 0.0674], ["N", 0.6667, 0.8333, 0.0674], ["N", 0.5, 0.0, 0.0674], ["N", 0.6667, 0.3333, 0.0674], ["N", 0.8333, 0.6667, 0.0674], ["N", 0.8333, 0.1667, 0.0674], ["Ga", 0.0, 0.5, 0.1081], ["Ga", 0.1667, 0.8333, 0.1081], ["Ga", 0.0, 0.0, 0.1081], ["Ga", 0.1667, 0.3333, 0.1081], ["Ga", 0.3333, 0.6667, 0.1081], ["Ga", 0.3333, 0.1667, 0.1081], ["Ga", 0.5, 0.5, 0.1081], ["Ga", 0.6667, 0.8333, 0.1081], ["Ga", 0.5, 0.0, 0.1081], ["Ga", 0.6667, 0.3333, 0.1081], ["Ga", 0.8333, 0.6667, 0.1081], ["Ga", 0.8333, 0.1667, 0.1081], ["N", 0.1667, 0.6667, 0.1215], ["N", 0.3333, 1.0, 0.1215], ["N", 0.1667, 0.1667, 0.1215], ["N", 0.3333, 0.5, 0.1215], ["N", 0.5, 0.8333, 0.1215], ["N", 0.5, 0.3333, 0.1215], ["N", 0.6667, 0.6667, 0.1215], ["N", 0.8333, 1.0, 0.1215], ["N", 0.6667, 0.1667, 0.1215], ["N", 0.8333, 0.5, 0.1215], ["N", 0.0, 0.8333, 0.1215], ["N", 1.0, 0.3333, 0.1215], ["Ga", 0.1667, 0.6667, 0.1622], ["Ga", 0.3333, 1.0, 0.1622], ["Ga", 0.1667, 0.1667, 0.1622], ["Ga", 0.3333, 0.5, 0.1622], ["Ga", 0.5, 0.8333, 0.1622], ["Ga", 0.5, 0.3333, 0.1622], ["Ga", 0.6667, 0.6667, 0.1622], ["Ga", 0.8333, 1.0, 0.1622], ["Ga", 0.6667, 0.1667, 0.1622], ["Ga", 0.8333, 0.5, 0.1622], ["Ga", 0.0, 0.8333, 0.1622], ["Ga", 1.0, 0.3333, 0.1622], ["N", 0.0, 0.5, 0.1755], ["N", 0.1667, 0.8333, 0.1755], ["N", 0.0, 0.0, 0.1755], ["N", 0.1667, 0.3333, 0.1755], ["N", 0.3333, 0.6667, 0.1755], ["N", 0.3333, 0.1667, 0.1755], ["N", 0.5, 0.5, 0.1755], ["N", 0.6667, 0.8333, 0.1755], ["N", 0.5, 0.0, 0.1755], ["N", 0.6667, 0.3333, 0.1755], ["N", 0.8333, 0.6667, 0.1755], ["N", 0.8333, 0.1667, 0.1755], ["Ga", 0.0, 0.5, 0.2163], ["Ga", 0.1667, 0.8333, 0.2163], ["Ga", 0.0, 0.0, 0.2163], ["Ga", 0.1667, 0.3333, 0.2163], ["Ga", 0.3333, 0.6667, 0.2163], ["Ga", 0.3333, 0.1667, 0.2163], ["Ga", 0.5, 0.5, 0.2163], ["Ga", 0.6667, 0.8333, 0.2163], ["Ga", 0.5, 0.0, 0.2163], ["Ga", 0.6667, 0.3333, 0.2163], ["Ga", 0.8333, 0.6667, 0.2163], ["Ga", 0.8333, 0.1667, 0.2163], ["N", 0.1667, 0.6667, 0.2296], ["N", 0.3333, 1.0, 0.2296], ["N", 0.1667, 0.1667, 0.2296], ["N", 0.3333, 0.5, 0.2296], ["N", 0.5, 0.8333, 0.2296], ["N", 0.5, 0.3333, 0.2296], ["N", 0.6667, 0.6667, 0.2296], ["N", 0.8333, 1.0, 0.2296], ["N", 0.6667, 0.1667, 0.2296], ["N", 0.8333, 0.5, 0.2296], ["N", 0.0, 0.8333, 0.2296], ["N", 1.0, 0.3333, 0.2296], ["H", 0.3333, 1.0, 0.2508], ["H", 0.1667, 0.1667, 0.2508], ["H", 0.3333, 0.5, 0.2508], ["H", 0.5, 0.8333, 0.2508], ["H", 0.6667, 0.6667, 0.2508], ["H", 0.6667, 0.1667, 0.2508], ["H", 0.8333, 0.5, 0.2508], ["H", 0.0, 0.8333, 0.2508], ["H", 1.0, 0.3333, 0.2508], ["O", 0.4595, 0.5232, 0.9107], ["Y", 0.6651, 0.0863, 0.8234], ["Y", 0.019, 0.7049, 0.6469], ["Y", 0.3069, 0.8508, 0.938], ["Y", 0.4246, 0.3187, 0.702], ["O", 0.8404, 0.7536, 0.8639], ["O", 0.0225, 0.6951, 0.9176], ["O", 0.5907, 0.4045, 0.7366], ["O", 0.3274, 0.5775, 0.681], ["O", 0.0664, 0.677, 0.7218], ["O", 0.0989, 0.4809, 0.7809], ["O", 0.494, 0.1288, 0.8343], ["O", 0.599, 0.5411, 0.6869], ["O", 0.6741, 0.9213, 0.8467], ["O", 0.5072, 0.0046, 0.9577], ["Y", 0.9208, 0.8219, 0.8191], ["O", 0.0587, 0.8794, 0.6782], ["N", 0.4404, 0.6539, 0.7516], ["Y", 0.3533, 0.0983, 0.8696], ["O", 0.1402, 0.3576, 0.9078], ["Y", 0.7868, 0.5216, 0.7127], ["O", 0.9945, 0.5137, 0.6215], ["O", 0.3684, 0.1708, 0.7831], ["Y", 0.9991, 0.1423, 0.9369], ["Y", 0.9418, 0.907, 0.7142], ["O", 0.3714, 0.1636, 0.6234], ["O", 0.7141, 0.1731, 0.667], ["N", 0.1201, 0.2489, 0.7895], ["N", 0.2432, 0.2565, 0.6733], ["Hf", 0.8208, 0.9511, 0.8759], ["Hf", 0.4048, 0.79, 0.6511], ["O", 0.5945, 0.0602, 0.7564], ["O", 0.8921, 0.0333, 0.6854], ["Hf", 0.4491, 0.8509, 0.7573], ["O", 0.4127, 0.4997, 0.7949], ["N", 0.6666, 0.3396, 0.9545], ["Y", 0.0733, 0.2324, 0.6996], ["N", 0.5107, 0.5416, 0.8519], ["Hf", 0.5385, 0.3952, 0.9314], ["O", 0.9888, 0.103, 0.7407], ["Y", 0.6177, 0.0987, 0.7085], ["O", 0.9725, 0.6543, 0.8057], ["Hf", 0.9917, 0.8426, 0.9445], ["N", 0.9356, 0.9642, 0.9642], ["O", 0.825, 0.6596, 0.624], ["Y", 0.6316, 0.5942, 0.7667], ["Y", 0.9652, 0.4569, 0.8142], ["O", 0.6832, 0.3226, 0.625], ["Y", 0.3163, 0.3988, 0.877], ["O", 0.4143, 0.2613, 0.9022], ["Y", 0.2927, 0.4895, 0.9418], ["Y", 0.4557, 0.3592, 0.8173], ["O", 0.222, 0.7522, 0.6702], ["Y", 0.06, 0.82, 0.8813], ["O", 0.4666, 0.4782, 0.6224], ["O", 0.8485, 0.6578, 0.9619], ["O", 0.2637, 0.2288, 0.8464], ["O", 0.2723, 0.8458, 0.7651], ["Hf", 0.8728, 0.5074, 0.9346], ["O", 0.3272, 0.6805, 0.9605], ["O", 0.889, 0.2417, 0.8419], ["O", 0.0917, 0.9451, 0.7887], ["Y", 0.1185, 0.5516, 0.6965], ["Hf", 0.5248, 0.1526, 0.6456], ["O", 0.7093, 0.5306, 0.9112], ["Hf", 0.0822, 0.22, 0.8301], ["O", 0.1825, 0.9217, 0.8439], ["N", 0.4986, 0.9753, 0.6276], ["O", 0.7868, 0.3151, 0.7315], ["O", 0.8632, 0.2023, 0.6201], ["Y", 0.1681, 0.0559, 0.6478], ["N", 0.8522, 0.1157, 0.9001], ["Y", 0.2666, 0.436, 0.646], ["O", 0.0014, 0.495, 0.9614], ["Y", 0.6398, 0.6431, 0.6437], ["O", 0.0439, 0.3634, 0.667], ["O", 0.1442, 0.4039, 0.8514], ["N", 0.4517, 0.8698, 0.714], ["O", 0.6953, 0.8306, 0.6189], ["Y", 0.3067, 0.9694, 0.8051], ["Hf", 0.6457, 0.6292, 0.8844], ["Y", 0.2539, 0.8973, 0.7055], ["O", 0.2888, 0.9256, 0.8974], ["O", 0.7979, 0.2751, 0.7925], ["Hf", 0.2648, 0.4605, 0.7643], ["O", 0.9968, 0.0383, 0.6236], ["Hf", 0.1709, 0.1263, 0.7639], ["O", 0.1557, 0.8738, 0.6209], ["Y", 0.9337, 0.2695, 0.7579], ["O", 0.6438, 0.4386, 0.7942], ["N", 0.8269, 0.7064, 0.7392], ["Y", 0.5353, 0.7197, 0.8217], ["Y", 0.7853, 0.0106, 0.646], ["O", 0.8397, 0.1675, 0.9614], ["O", 0.9032, 0.5085, 0.6752], ["O", 0.6709, 0.8035, 0.8985], ["Y", 0.0392, 0.749, 0.7618], ["O", 0.4631, 0.4602, 0.9627], ["N", 0.3266, 0.6429, 0.6236], ["Y", 0.6192, 0.2728, 0.7666], ["O", 0.1108, 0.4065, 0.7296], ["O", 0.1621, 0.3029, 0.964], ["Hf", 0.9616, 0.3074, 0.8835], ["O", 0.4833, 0.8846, 0.8032], ["Y", 0.5079, 0.6917, 0.7059], ["Hf", 0.8715, 0.3517, 0.6466], ["O", 0.1459, 0.9763, 0.7337], ["N", 0.8482, 0.3673, 0.9045], ["O", 0.5923, 0.8079, 0.6671], ["N", 0.4465, 0.127, 0.6868], ["O", 0.2875, 0.3102, 0.7398], ["N", 0.1749, 0.8961, 0.963], ["Y", 0.7005, 0.1641, 0.9321], ["O", 0.0063, 0.9512, 0.9069], ["O", 0.9639, 0.0216, 0.8422], ["O", 0.7169, 0.7534, 0.8003]]}, "definitions": "The barrier for holes is the channel's valence edge less the insulator's, and that for electrons is the insulator's conduction edge less the channel's. By our own rule, the glass's valence edge passes over one filled level for every 20 anions, which in oxides usually puts it 0.2 to 0.7 eV under the highest, and with nitrogen can put it further. Its conduction edge passes over up to as many empty levels that are spread over fewer than ten atoms.", "run_times": ["r²SCAN and HSE06 on the channel's crystal (4 atoms): 11 s on 16 vCPUs (Intel Xeon).", "melt, quench and vibrations of the glass with PET-MAD, 6 runs (100 atoms): 1,545 to 2,049 s each on 4 vCPUs (AMD EPYC).", "r²SCAN relaxation of the glass in the DFT code, 6 runs (100 atoms): 131 to 316 s each on 16 vCPUs (AMD EPYC, Intel Xeon).", "levels of the glass in the DFT code, once with HSE06 and twice with dielectric-dependent PBE0, 6 runs (100 atoms): 417 to 570 s each on 16 vCPUs (Intel Xeon).", "melt and quench of the insulator on the channel with PET-MAD, 10 runs (284 atoms): 1,032 to 2,130 s each on 16 vCPUs (AMD EPYC, Intel Xeon).", "r²SCAN relaxation of the stack in the DFT code, 10 runs (374 atoms): 495 to 1,016 s each on 16 vCPUs (AMD EPYC, Intel Xeon)."]}